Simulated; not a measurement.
{"formula": "Rb3PtO2", "space_group": "Pnnm", "property": "band gap", "method": {"name": "HSE06, without phonons or spin–orbit coupling", "program": "dft", "known_error": "In our one test on a magnet of a 4d or 5d metal HSE06's gap was about 2 eV wider than the measured one, and in 44 magnetic insulators of 3d metals it missed by 0.7 eV on average."}, "notes": ["Whether the gap is direct is judged in the zone of the magnetic cell, which is twice as large as the crystal's primitive cell and folds its bands.", "Spin–orbit coupling, which is left out, may change this gap.", "The remaining notes are on the crystal's structure and ground state.", "The magnetic orders were compared without spin–orbit coupling, which is strong on Pt, and can change which is lowest.", "r²SCAN+rVV10 can choose the wrong magnetic order, or give one to a crystal that really has none."], "caution": "Some of these results are doubtful; see the notes after them.", "structure": {"cell": {"a": 5.991, "b": 10.77, "c": 4.542}, "sites": [["Rb", "2a", 0, 0, 0], ["Rb", "4g", 0.3948, 0.234, 0], ["Pt", "2c", 0, 0.5, 0], ["O", "4g", 0.2522, 0.6126, 0]], "relaxed_in": "r²SCAN+rVV10", "starting_structure": "a calculated one from the Open Quantum Materials Database"}, "values": {"band_gap_eV": 1.67, "gap_type": "indirect", "least_direct_gap_eV": 1.74, "band_gap_with_spin_orbit_eV": null, "sizes_of_the_largest_moments_within_atomic_spheres_μB": {"Pt": 0.43, "O": 0.21}}, "ground_state": {"method": "r²SCAN+rVV10", "program": "dft", "energy_above_hull_meV_per_atom": 0, "band_gap_eV": 0.32, "band_gap_with_spin_orbit_eV": 0.33, "magnetic_order": "antiferromagnetic", "kind_of_order_is_decided_in_this_method": false}, "notes_on_the_results": {"notes": ["HSE06 can hold up moments and open a false gap in a compound of a 4d or 5d metal that is really a metal, as many ruthenates and molybdates are.", "HSE06 with spin–orbit coupling isn't set up here for magnets. The change that the coupling makes in r²SCAN+rVV10 would leave a gap of 1.67 eV, but what it does to this partly filled shell there needn't hold in HSE06.", "The remaining notes are on the crystal's structure and ground state.", "The magnetic order is undecided, since the lowest states are too close to rank with confidence.", "The gap depends on the order: in r²SCAN+rVV10 and on the same k-points, another state, with a net moment of 1.0 μB per formula unit, has a gap that is 0.12 eV narrower."]}, "run_times": {"this_property": ["HSE06 single point with band energies (24 atoms, 16 k-points, bands at 6 k-points, spin-polarised): 79 s on 32 vCPUs (Intel Xeon)."]}}